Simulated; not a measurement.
{"formula": "Bi(BF4)3", "space_group": "P6_3/m", "property": "refractive index and optical absorption", "method": {"name": "r²SCAN with spin–orbit coupling, by independent particles, with the shift that would give HSE06's gap without the coupling, and without excitons, local fields or phonons", "program": "dft", "known_error": "In our tests it missed 15 measured gaps of compounds of Tl, Pb or Bi by 0.4 eV on average, mostly too low, and eight refractive indices were 4% too high."}, "notes": ["Each transition is smeared by 0.1 eV, which limits how well an onset is placed.", "The remaining notes are on the crystal's structure and ground state.", "Without spin–orbit coupling, the gap in r²SCAN of a compound of Pb, Bi or Po can be far wider than the real one, as it is in PbTe and Bi₂Te₃.", "With spin–orbit coupling a gap in r²SCAN is usually too narrow, so it needn't be nearer the real one than the gap without."], "structure": {"cell": {"a": 8.947, "c": 5.754}, "sites": [["Bi", "2c", "1/3", "2/3", 0.25], ["B", "6h", 0.3836, 0.0923, 0.25], ["F", "6h", 0.0245, 0.4738, 0.25], ["F", "6h", 0.2123, 0.0115, 0.25], ["F", "12i", 0.2018, 0.7456, 0.5515]], "relaxed_in": "r²SCAN", "starting_structure": "a guess, made by putting other elements into another crystal's structure, and relaxing or resizing it with learned potentials"}, "values": {"refractive_index_at_long_wavelengths": 1.47, "electronic_permittivity": 2.15, "refractive_index_at_589_nm": 1.48, "birefringence_at_long_wavelengths": 0.002, "birefringence_at_589_nm": 0.002, "abbe_number": 59, "onset_of_direct_absorption_at_1_per_μm_eV": 6.54, "onset_above_band_gap_eV": 0.21, "onset_of_direct_absorption_at_10_per_μm_eV": 6.54, "direct_absorption_at_589_nm_per_μm": 0, "efficiency_of_an_ideal_solar_cell_0.5_μm_thick_by_direct_absorption_percent": 0.0}, "ground_state": {"method": "r²SCAN", "program": "dft", "energy_above_hull_meV_per_atom": 0, "magnetic_order": "none"}, "notes_on_the_results": {"notes": ["Every transition is moved up by 1.28 eV, which without the coupling would make the least direct gap 8.16 eV, as in HSE06. The coupling narrows r²SCAN's least direct gap by 1.62 eV, to 5.26 eV, which the shift makes 6.54 eV. It narrows r²SCAN's band gap by 1.62 eV, and the same change turns the 7.96 eV in HSE06 into 6.34 eV.", "Up to 14 eV, the mean ε₂, smoothed, has 5 peaks, of which the lowest in energy and the most prominent are 1.1 at 7.4 eV, 1.1 at 7.9 eV, 1.7 at 9.5 eV and 0.78 at 13.0 eV.", "Without the coupling, by the same functional and shift, absorption would reach 1 per μm at 8.16 eV, which is 0.20 eV above its band gap of 7.96 eV; the index at 589 nm would be 1.46; the Abbe number would be 74.6; a film's efficiency would be 0.0%."]}, "run_times": {"this_property": ["HSE06 single point with band energies (32 atoms, 36 k-points, bands at 2 k-points): 40 s on 16 vCPUs (AMD EPYC).", "r²SCAN+SOC single point with band energies (32 atoms, 36 k-points, with a search for the band edges over many further k-points): 23 s on 16 vCPUs (AMD EPYC).", "r²SCAN+SOC single point with independent-particle optics (32 atoms, 96 k-points, 2,592-point k-mesh for the optics, 202 empty bands): 94 min on 32 vCPUs (AMD EPYC).", "r²SCAN single point with independent-particle optics (32 atoms, 96 k-points, 2,592-point k-mesh for the optics, 101 empty bands): 6.2 min on 16 vCPUs (AMD EPYC).", "r²SCAN single point with independent-particle optics (32 atoms, 80 k-points, 101 empty bands): 14 min on 4 vCPUs (AMD EPYC).", "Together these used 53 vCPU-hours."]}}